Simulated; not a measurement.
{"formula": "Rb3K3SrI8", "space_group": "R-3m", "property": "refractive index and optical absorption", "method": {"name": "r²SCAN with spin–orbit coupling, by independent particles, with the shift that would give HSE06's gap without the coupling, and without excitons, local fields or phonons", "program": "dft", "known_error": "In our tests it missed 15 measured gaps of compounds of Tl, Pb or Bi by 0.4 eV on average, mostly too low, and eight refractive indices were 4% too high."}, "notes": ["Each transition is smeared by 0.1 eV, which limits how well an onset is placed.", "The onsets rest on HSE06's gap, which is too narrow in such halides, and leave out excitons, which lower a real edge and so take back part of that error. In our tests on five, that gap lay from 1.5 eV under the measured edge of absorption to 0.3 above it.", "The remaining notes are on the crystal's structure and ground state.", "The gap of a halide in r²SCAN+rVV10 is typically 25 to 35% too narrow, by our tests.", "With spin–orbit coupling a gap in r²SCAN+rVV10 is usually too narrow, so it needn't be nearer the real one than the gap without."], "structure": {"cell": {"a": 9.978, "c": 25.168}, "sites": [["Rb", "9d", 0.5, 0, 0.5], ["K", "9e", 0.5, 0, 0], ["Sr", "3a", 0, 0, 0], ["I", "6c", 0, 0, 0.2542], ["I", "18h", 0.1568, 0.8432, 0.0746]], "relaxed_in": "r²SCAN+rVV10", "starting_structure": "a calculated one from the Alexandria database"}, "values": {"refractive_index_at_long_wavelengths": 1.71, "electronic_permittivity": 2.93, "refractive_index_at_589_nm": 1.75, "birefringence_at_long_wavelengths": 0.002, "birefringence_at_589_nm": 0.003, "abbe_number": 26, "onset_of_direct_absorption_at_1_per_μm_eV": 4.77, "onset_above_band_gap_eV": 0.03, "onset_of_direct_absorption_at_10_per_μm_eV": 5.53, "direct_absorption_at_589_nm_per_μm": 0, "efficiency_of_an_ideal_solar_cell_0.5_μm_thick_by_direct_absorption_percent": 0.0}, "ground_state": {"method": "r²SCAN+rVV10", "program": "dft", "energy_above_hull_meV_per_atom": 13, "magnetic_order": "none"}, "notes_on_the_results": {"notes": ["Every transition is moved up by 0.35 eV, which without the coupling would make the least direct gap 5.06 eV, as in HSE06. The coupling narrows r²SCAN's least direct gap by 0.32 eV, to 4.39 eV, which the shift makes 4.74 eV. It narrows r²SCAN's band gap by 0.32 eV, and the same change turns the 5.06 eV in HSE06 into 4.74 eV.", "The polarisations' onsets lie close together: their spread, from where one reaches 1 per μm to where all do, is 0.02 eV.", "Up to 12 eV, the mean ε₂, smoothed by 0.1 eV, has peaks of 4.7 at 7.2 eV and 4.6 at 8.5 eV.", "Without the coupling, by the same functional and shift, absorption would reach 1 per μm at 5.07 eV, which is 0.01 eV above its band gap of 5.06 eV; the index at 589 nm would be 1.75; the Abbe number would be 26.6; a film's efficiency would be 0.0%."]}, "run_times": {"this_property": ["r²SCAN single point, 2 runs (15 atoms): 14 s (16 k-points) and 30 s (4×4×4 k-mesh) on 4 vCPUs (Intel Xeon).", "r²SCAN single point with band energies (15 atoms, 16 k-points, bands at 26 k-points): 25 s on 16 vCPUs (Intel Xeon).", "r²SCAN single point with band energies (15 atoms, 16 k-points, bands at 3 k-points): 17 s on 4 vCPUs (Intel Xeon).", "HSE06 single point (15 atoms, 2×2×2 k-mesh): 15 s on 16 vCPUs (Intel Xeon).", "r²SCAN+SOC single point with band energies (15 atoms, 16 k-points, with a search for the band edges over many further k-points): 18 s on 16 vCPUs (AMD EPYC).", "r²SCAN+SOC single point with independent-particle optics (15 atoms, 3×3×3 k-mesh, 9×9×9 k-mesh for the optics, 444 bands): 8.8 min on 16 vCPUs (Intel Xeon).", "r²SCAN single point with independent-particle optics (15 atoms, 3×3×3 k-mesh, 9×9×9 k-mesh for the optics, 222 bands): 91 s on 16 vCPUs (Intel Xeon).", "r²SCAN single point with independent-particle optics (15 atoms, 3×3×3 k-mesh, 222 bands, k·p interpolation between the k-points): 2.4 min on 4 vCPUs (Intel Xeon).", "Together these used 3.2 vCPU-hours."]}}